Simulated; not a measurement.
{"formula": "VFe2Pd", "space_group": "P4/mmm", "property": "electric field gradients and quadrupole couplings", "method": {"name": "r²SCAN", "program": "our DFT code", "known_error": "In our tests on 74 crystals, none a known magnet or with a U, 83 quadrupole couplings lay typically 10% from the measured ones, but small ones can be far off, and in four salts with nearly degenerate d orbitals Fe's Mössbauer splittings were mostly 1.6 to 3 times too large."}, "notes": ["The gradients are for atoms at rest. Vzz is the tensor's principal value of largest size. A coupling is the size of eQVzz/h, for the isotope's tabulated quadrupole moment Q (Stone, IAEA, INDC(NDS)-0833, 2021).", "The gradient at Pd is what is left of large parts that cancel. In our repeats of gradients over 0.3 × 10²¹ V/m² that passed our other checks, our DFT code's and VASP's sizes differed by over a quarter at 3 of 36 sites of Pd and 12 of 55 of Pt.", "The gradients are those of the magnetic state, whose order, uneven filling of the orbitals or slight distortion can give a site a gradient or an asymmetry that the structure's symmetry forbids. Where it makes a site's atoms differ, the largest is given. An NQR line leaves out the hyperfine field of that order, which would split it.", "The remaining notes are on the crystal's structure and ground state.", "r²SCAN puts the magnetic metals Cr, Fe and Co too low in energy beside many of their compounds, so one that has been made can seem unstable, most of all where that element is among its competing phases.", "r²SCAN can give a metal moments that are too large, or that the real one lacks, and can choose the wrong order."], "caution": "Some of these results are doubtful; see the notes after them.", "values": {"sites": {"V": {"Vzz_1e21_V_per_m2": 1.19, "asymmetry": 0.0, "Vzz_axis": "along c", "isotope": "51V", "quadrupole_coupling_size_MHz": 1.5, "highest_NQR_line_MHz": 0.321}, "Fe": {"Vzz_1e21_V_per_m2": 2.26, "asymmetry": 0.33}, "Pd": {"Vzz_1e21_V_per_m2": -2.6, "asymmetry": 0.0, "isotope": "105Pd", "quadrupole_coupling_size_MHz": 41.4, "highest_NQR_line_MHz": 12.4}}}, "structure": {"cell": {"a": 3.764, "c": 3.705}, "sites": [["V", "1a", 0, 0, 0], ["Fe", "2e", 0, 0.5, 0.5], ["Pd", "1c", 0.5, 0.5, 0]], "relaxed_in": "r²SCAN", "starting_structure": "a calculated one from the Alexandria database"}, "ground_state": {"method": "r²SCAN", "program": "our DFT code", "energy_above_hull_meV_per_atom": 64, "magnetic_order": "ferrimagnetic"}, "notes_on_the_results": {"notes": ["By Löwdin's projections, V's d orbitals hold 3.88 electrons, and dxy + dx²−y² − (dxz + dyz)/2 − dz² is +0.04, with z along the axis of Vzz. These counts move charge from anions to cations, so they compare only between sites with like neighbours, and to about 0.03 electron. A positive imbalance makes Vzz more positive, but uneven p orbitals, which aren't counted, often outweigh it.", "At Fe and Pd, a coarser mesh of k-points may change the gradient by up to a quarter, or by 0.04 × 10²¹ V/m² where it is small."]}, "run_times": {"this_property": ["Our DFT code, r²SCAN single point with electric field gradients, 2 runs (4 atoms, spin-polarised): 36 s (7,260 k-points) and 86 s (18,522 k-points) on 16 vCPUs (AMD EPYC).", "Our DFT code, r²SCAN single point (4 atoms, 3,888 k-points, spin-polarised): 84 s on 4 vCPUs (AMD EPYC).", "Together these used 38 vCPU-minutes."]}}